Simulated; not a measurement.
{"formula": "MnAuF6", "space_group": "C2/c", "property": "band gap", "method": {"name": "HSE06, without phonons or spin–orbit coupling, but for the values that name the coupling", "program": "dft", "known_error": "In our tests on 44 magnetic insulators of 3d metals, HSE06 missed the measured gap, mostly an edge of absorption, by 0.7 eV on average, and was usually too wide."}, "notes": ["Whether the gap is direct is judged in the zone of the magnetic cell, which is twice as large as the crystal's primitive cell and folds its bands.", "That is with the moments along c, and is only an estimate, since a magnet's band edges may be other states in the two methods.", "The remaining notes are on the crystal's structure and ground state.", "r²SCAN+U can choose the wrong magnetic order, or give one to a crystal that really has none."], "caution": "The crystal's structure or ground state is in some doubt; see the notes after the results.", "structure": {"cell": {"a": 4.946, "b": 8.89, "c": 9.842, "beta": 94.26}, "sites": [["Mn", "4e", 0, 0.3713, 0.25], ["Au", "4a", 0, 0, 0], ["F", "8f", 0.168, 0.2365, 0.3559], ["F", "8f", 0.1686, 0.4757, 0.8585], ["F", "8f", 0.2137, 0.1249, 0.861]], "relaxed_in": "r²SCAN+U (U = 1.7 eV on Mn)", "starting_structure": "a calculated one from the Alexandria database"}, "values": {"band_gap_eV": 2.11, "gap_type": "direct", "least_direct_gap_eV": 2.11, "band_gap_with_spin_orbit_eV": 2.02, "sizes_of_the_largest_moments_within_atomic_spheres_μB": {"Mn": 2.56, "Au": 0.6}}, "ground_state": {"method": "r²SCAN+U", "program": "dft", "energy_above_hull_meV_per_atom": 40, "band_gap_eV": 0.68, "band_gap_with_spin_orbit_eV": 0.59, "magnetic_order": "antiferromagnetic"}, "notes_on_the_results": {"notes": ["The gap with spin–orbit coupling is HSE06's, less the 0.09 eV that the coupling takes from the gap in r²SCAN+U on this structure.", "The remaining notes are on the crystal's structure and ground state.", "The crystal's relaxation began in space group P-31c with 16 atoms in the primitive cell, and didn't keep that symmetry.", "Against the structure on which the magnetic orders were first compared, the lowest one's relaxation strains the crystal by up to 5.2% and shifts atoms by up to 0.46 Å."]}, "run_times": {"this_property": ["HSE06 single point with band energies (32 atoms, 20 k-points, bands at 6 k-points, spin-polarised): 66 s on 16 vCPUs (AMD EPYC)."]}}